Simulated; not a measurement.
{"material": "amorphous Al₆₁Li₂₀Sr₁₉ oxide", "family": "silicate glasses and oxynitrides", "design": {"base": "Al", "second": "Sr", "second_percent": 19, "third": "Li", "third_percent": 20, "fourth": null, "fourth_percent": 0, "nitrogen": 0}, "nominal_atomic_percent": {"Al": 27.66, "Li": 9.07, "O": 54.65, "Sr": 8.62}, "method": "The learned potential PET-MAD-S 1.6 cooled 6 melts of about 99 atoms (starting temperature 3300 to 4100 K) at 92 to 110 K/ps, with its pressure corrected to DFT's, to 45% of their starting temperature, and then to 300 K in a few ps. r²SCAN+rVV10 then relaxed each glass's atoms and volume at 0 K. Springs kept the hot anions from pairing. So fast a quench leaves more disorder than a real glass has, and the composition may really crystallise or unmix. VASP then calculated the cells in r²SCAN+rVV10 at one k-point, without spin. A cell counts as relaxed if no force is over 0.15 eV/Å. A learned potential proposes how the ions follow a strain or a field, and directions in which it slides are pinned. That can leave one cell's modulus a fifth too high. The moduli are Voigt's averages, an upper bound. Neighbours are counted within 1.32 times the cation's usual distance to its three nearest anions, and their means are over the cations. The mean bond length averages each kind of bond's median. The formation energy is from the elements' crystals and molecules, whose runs had their own cutoff and k-meshes, with no correction. The electrons' responses are plain r²SCAN's. The spectrum is of independent electrons on a finer mesh, with the empty bands raised by HSE06's shift. Tauc's line is fitted where α is 30,000 to 200,000 per cm, and no gap is given where it ends well below the cells' lowest transitions. The index is at 633 nm, from ε∞ in a finite field, with that spectrum's dispersion.", "check_against_measurements": {"summary": "Against measurements on dense films and bulk glasses of oxides and oxynitrides, this method's mean error, and its root-mean-square error in a change, were: density 1% low and 5% (45 cases); Young's modulus 18% low and 21% (29 cases); index 1% high and 3% (34 cases); dielectric constant κ 3% low and 37% (76 cases); Tauc gap 13% low and 23% (31 cases, and 1 with no value). Over amorphous materials of all sorts, they were 1% high and 2% for 50 bond lengths, and 1% high and 13% for 53 coordination numbers. No formation energy or thermal conductivity was compared.", "properties": {"density": {"bar": "met", "least_change_taken_as_resolved": "12%"}, "Young's modulus": {"bar": "missed, with an error in a change of 21% (23% among films), against a bar of 11% and 64% for predicting no change", "least_change_taken_as_resolved": "26%"}, "refractive index": {"bar": "missed, with an error in a change of 4.1% among films, against a bar of 3.5% and 19% for predicting no change", "least_change_taken_as_resolved": "7%"}, "dielectric constant κ": {"bar": "missed, with an error in a change of 37% (45% among films), against a bar of 15% and 90% for predicting no change", "least_change_taken_as_resolved": "45%"}, "Tauc gap": {"bar": "missed, with an error in a change of 23%, against a bar of 9% and 39% for predicting no change", "least_change_taken_as_resolved": "26%"}, "mean bond length": {"bar": "missed, with an error in a change of 2.7% among films, against a bar of 2% and 22% for predicting no change", "least_change_taken_as_resolved": "4%"}, "mean coordination number": {"bar": "missed, with an error in a change of 13% (15% among films), against a bar of 10% and 69% for predicting no change", "least_change_taken_as_resolved": "17%"}}}, "density_g_per_cm3": {"mean": 3.243, "standard_error": 0.014, "cells": 6}, "youngs_modulus_gpa": {"mean": 98.735, "standard_error": 3.103, "cells": 6}, "refractive_index": {"mean": 1.662, "standard_error": 0.003, "cells": 4}, "static_dielectric_constant": {"mean": 8.877, "standard_error": 0.037, "cells": 4}, "tauc_gap_ev": {"mean": 5.342, "standard_error": 0.1, "cells": 4}, "mean_coordination": {"mean": 4.654, "standard_error": 0.022, "cells": 6}, "mean_bond_length_angstrom": {"mean": 2.047, "standard_error": 0.003, "cells": 6}, "formation_energy_ev_per_atom": {"mean": -3.105, "standard_error": 0.003, "cells": 6}, "reuss_lower_bound_on_youngs_modulus_gpa": 92.071, "neighbours": {"Al": {"O": {"number": 4.165, "median_distance_angstrom": 1.772}}, "Li": {"O": {"number": 3.889, "median_distance_angstrom": 1.991}}, "O": {"Al": {"number": 2.108, "median_distance_angstrom": 1.772}, "Li": {"number": 0.648, "median_distance_angstrom": 1.991}, "Sr": {"number": 1.108, "median_distance_angstrom": 2.602}}, "Sr": {"O": {"number": 7.039, "median_distance_angstrom": 2.602}}}, "spectrum": {"note": "Near and below the gap it includes the defect states that so fast a quench leaves.", "photon_energy_ev": [4.3, 4.8, 5.3, 5.8, 6.3, 6.8, 7.3, 7.8, 8.3], "epsilon_2": [0.0, 0.001, 0.025, 0.082, 0.205, 0.423, 0.683, 0.959, 1.317]}, "notes_on_the_results": {"remarks": ["HSE06's highest filled and lowest empty levels at Γ, which may be a defect's, lie 4.65, 5.24, 5.00, 5.13 eV apart in the cells. It puts the six levels on each side of the gap 1.11 eV further apart, on average, than r²SCAN does.", "Tauc's line is fitted to the cells' mean r²SCAN spectrum of independent electrons, raised by that much, where α is 30,000 to 200,000 cm⁻¹. α first reaches 10,000 cm⁻¹ at 5.75 eV and 100,000 cm⁻¹ at 7.10 eV.", "The cells' own indices are 1.656, 1.660, 1.660, 1.670, and those cells' mean density is 3.236 g/cm³."]}, "run_times": ["melt and quench on the learned potential PET-MAD-S 1.6 (with VASP's single points, to correct its pressure), 6 runs (97 to 104 atoms): 2,669 to 3,141 s each on 4 vCPUs (Intel Xeon).", "r²SCAN+rVV10 relaxation in VASP, 6 runs (97 to 104 atoms): 195 to 380 s each on 16 vCPUs (AMD EPYC, Intel Xeon).", "r²SCAN response to a field in VASP, 4 runs (97 to 99 atoms): 682 to 5,268 s each on 16 vCPUs (AMD EPYC, Intel Xeon).", "r²SCAN+rVV10 force constants in VASP, 4 runs (97 to 99 atoms): 382 to 772 s each on 16 vCPUs (AMD EPYC, Intel Xeon).", "r²SCAN+rVV10 elastic constants in VASP, 6 runs (97 to 104 atoms): 715 to 1,340 s each on 16 vCPUs (AMD EPYC, Intel Xeon).", "HSE06 levels in VASP, 4 runs (97 to 99 atoms): 80 to 174 s each on 16 vCPUs (AMD EPYC, Intel Xeon).", "r²SCAN optical spectrum in VASP, 4 runs (97 to 99 atoms): 403 to 483 s each on 16 vCPUs (AMD EPYC, Intel Xeon)."]}